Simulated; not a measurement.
{"step": "Hf(HCl)(NH)Cl2* → Hf(NH)Cl2* + HCl*", "face": "HfN(100)", "about": "Part of a network of reactions for the thermal atomic layer deposition of HfN on itself. The slab was cut from the crystal at rev-vdW-DF2's lattice (a = 4.529 Å), and is 6.9 Å thick, with its lowest 50% of atoms held and Hf and N outermost. In rev-vdW-DF2 it had the lowest surface energy of 6 endings with the film's own formula, of 6 low-index faces that aren't polar, each in its smallest cell. In rev-vdW-DF2's tests of this slab with Cl, CO and an adatom, a finer k-mesh than the energies' moved an energy of adsorption by up to 0.02 eV (1.1%), a wider cell (where the site was the same) by 0.01 eV (0.6%), and more held layers by 0.07 eV (3.0%), where the percentages are of those energies' mean size. Its low work function can bring the program's warning of density in the vacuum, but 7.5 Å more vacuum moved the energies of NH₃, NH₂ and Br by at most 0.001 eV (0.1% of their binding). Vibrations are taken on a rigid slab, so by the reduced mass the stretch of a bond to one of its N, other than H's, can be a quarter or more too low.", "method": "Plane-wave PAW DFT in our DFT code. rev-vdW-DF2 made the structures and vibrations, from starts that learned potentials proposed, and r²SCAN+rVV10, optB88-vdW and RPBE are single points on those structures. optB88-vdW is close kin to rev-vdW-DF2, so their agreement shows little, and RPBE has no dispersion, so it binds large fragments too weakly. A star marks what is adsorbed. Each fragment is alone in its cell on a clean face, where a film that grows is crowded and rough. Energies are electronic, with no zero-point energy unless they say so. The slab is Hf40N40, with its lowest 40 atoms held, in a cell of 1.03 nm² by 25 Å, with a dipole correction. Its k-mesh is 2×2 shifted for structures and 3×3 for energies, which are extrapolated from a Gaussian smearing of 0.2 eV. Each energy had a search for lower electronic states. rev-vdW-DF2's also tested for a magnet, and the other methods have spin only where it found one. Wavenumbers are with the slab held still, so by the reduced mass the stretch of a bond to one of its atoms is too low, by up to about half where that atom is much the lighter. Reactants and products are each at their lowest found, and apart, from runs that aren't among those timed here. Atoms count as bonded within 1.22 times the sum of their covalent radii plus 0.1 Å, and hollows of different stacking aren't told apart.", "search": "The learned potential PET-MAD began 18 scans and 40 guesses with the bonds half made, and refined the lowest, which it also tried at 24 other places. Another learned potential climbed from 32 copies of the lowest tops. DFT tried 4 of the lowest paths, and a lower one may exist. Moves between sites and conformers are taken to be faster than the step. One calculator jumped between all these structures, which is the likely cause of any warning on its trajectory's energy.", "known_errors": ["Against 15 barriers of small molecules on Ru, Rh, Ir and NiAl, derived from measurements (three are those of functionals that match molecular beams, one of them RPBE), the mean absolute error was 0.41 eV (46% of the mean size) in rev-vdW-DF2, 0.50 (55%) in r²SCAN+rVV10, 0.35 (39%) in optB88-vdW and 0.16 (18%) in RPBE. On average rev-vdW-DF2 put the 7 from the gas 0.56 eV (77%) too low, the 5 splittings on the surface 0.29 eV (31%) too low and the 3 recombinations 0.28 eV (22%) too high. In rev-vdW-DF2, 29 differences between them of over 0.2 eV (0.87 on average) were 58% off, and 86% had the right sign. So rev-vdW-DF2 missed our pass mark (0.2 eV and 25%, with differences under 50% off and 85% right in sign). RPBE met it. Trends between faces are barely tested. No measured case had a halogen, a precursor or a large ligand, or was on Mo or a silicide.", "In all 26 whole reactions that were checked against tabulated enthalpies (of metal halides, carbonyls and RuO₄), all four methods put the way from the gaseous precursor to the film too far uphill, by a mean 1.6 to 1.9 eV a molecule (47% to 57% of the mean size). Their spread doesn't show this error, and how it's shared among the steps is unknown.", "A random 162 steps were searched again on PET-MAD alone, about three times as hard and from another seed. In rev-vdW-DF2 its top was over 0.1 eV lower (about 14% of a typical barrier) in 24, and that much higher in 11. Only 10 of the lower ones were converged saddles that lead to the products, and those were at most 0.5 eV lower.", "As a test of the program alone, VASP made r²SCAN+rVV10 single points on the same structures for 1099 steps of smaller fragments without spin. Its barriers differed from our DFT code's by a mean 0.004 eV (0.6% of their mean size), and by at most 0.03."], "outcome": "The top is a saddle that was converged on DFT's forces, with a negative curvature along its mode. DFT relaxations from its two sides gave the structures before and after it. Those could stop at 0.05 eV/Å, so either may be a shelf and no true minimum.", "top_above_the_reactants_eV": {"rev-vdW-DF2": 0.14, "r²SCAN+rVV10": 0.17, "optB88-vdW": 0.12, "RPBE": 0.01, "range": "0.16 eV, 145% of their mean size (0.05 eV without RPBE)"}, "rates": {"about": "By transition-state theory, at kT/h over the highest in free energy of the top and the two sides, with no tunnelling, diffusion or count of equivalent paths. Where two fragments meet, a constant is per site, and is to be multiplied by both coverages. The adsorbate's atoms vibrate harmonically on a rigid slab, with imaginary modes and those under 50 cm⁻¹ raised to that, which understates the entropy of what is loosely bound.", "°C": [200, 300, 400], "forward": {"rev-vdW-DF2_zero_point_change_to_the_top_eV": 0.01, "rev-vdW-DF2_prefactor_over_the_top_at_300_°C_per_s": "5.1e+12", "log10_rate_constant_per_s": {"rev-vdW-DF2": [11.1, 11.4, 11.6], "r²SCAN+rVV10": [10.9, 11.2, 11.4], "optB88-vdW": [11.3, 11.6, 11.8], "RPBE": [12.5, 12.6, 12.6], "range": [1.6, 1.4, 1.2], "range_without_RPBE": [0.4, 0.4, 0.4]}}}, "in_rev-vdW-DF2": {"apart": {"Hf(HCl)(NH)Cl2*": "Hf to 4 Hf and 1 N; Cl to 1 Hf (×3); N to 1 Hf", "Hf(NH)Cl2*": "Hf to 4 Hf and 1 N; Cl to 1 Hf (×2); N to 1 Hf"}, "along_the_path": {"before": {"eV_against_the_top_on_the_structures_mesh": -0.15, "parting_Hf1–Cl2_Å": 2.9, "bonded": "Hf to 4 Hf and 1 N; Cl to 1 Hf (×3); N to 1 Hf"}, "top": {"eV_against_the_top_on_the_structures_mesh": 0.0, "parting_Hf1–Cl2_Å": 3.74, "bonded": "Hf to 4 Hf and 1 N; Cl to 1 Hf (×2); N to 1 Hf"}, "after": {"eV_against_the_top_on_the_structures_mesh": -3.32, "parting_Hf1–Cl2_Å": 5.07, "bonded": "Hf to 4 Hf and 1 N; Cl to 1 Hf (×3); H to 1 Hf; N to 1 Hf"}}, "at_the_top": {"bonds_to_the_slab_Å": {"Hf1–N(s)": [2.11], "Hf1–Hf(s)": [3.06, 3.22, 3.23, 3.34], "Cl4–Hf(s)": [2.76], "Cl5–Hf(s)": [2.74], "N6–Hf(s)": [2.12]}, "own_bonds_Å": {"Cl2–H3": 1.33, "Hf1–Cl4": 2.52, "Hf1–Cl5": 2.46, "Hf1–N6": 1.96, "N6–H7": 1.02}, "bader_charge_e": -0.72, "bader_charges_e": {"Hf1": 1.86, "Cl2": -0.42, "H3": 0.33, "Cl4": -0.71, "Cl5": -0.72, "N6": -1.42, "H7": 0.36}, "work_function_eV": {"clean": 2.87, "with_it": 3.0}, "d_band_centre_of_the_bonded_atoms_when_clean_eV": 1.44, "largest_move_of_a_slab_atom_Å": 0.2, "wavenumbers_cm-1": "57i 57 63 69 75 86 131 141 146 164 209 263 288 317 436 460 494 572 645 2318 3412", "structure_Å": "Hf1 0.00 0.00 2.17; Cl2 3.63 -0.54 2.89; H3 3.01 0.64 2.84; Cl4 1.42 2.02 2.69; Cl5 -0.68 -2.31 2.67; N6 -1.75 0.89 2.16; H7 -2.38 1.01 2.95; Hf(s) 1.17 2.03 -0.06; Hf(s) 2.20 -1.08 -0.10; Hf(s) -1.98 1.00 0.05; Hf(s) -0.91 -2.14 -0.05; N(s) 0.08 -0.04 0.06"}}, "notes": ["HCl* has no energy, as it relaxed to Cl* + H*.", "Past the top further bonds part, to give HfH(NH)Cl2* + Cl*, so the path doesn't end at the equation's products, and any backward rate follows only from detailed balance."], "doubts": ["Some of these results are doubtful; see the notes after them."], "notes_on_the_results": {"doubts": ["No minimum was found for HCl on this face, so the barrier leaves out the products. With HCl as a gas they lie 0.55 eV above the reactants in rev-vdW-DF2, and 0.40 eV above this top, so freeing it takes at least that much more."]}, "run_times": ["a search for a fragment's poses with the learned potential PET-MAD (87 atoms): 594 s on 16 vCPUs (AMD EPYC).", "a search for a step's saddles with the learned potential PET-MAD (87 atoms): 1,520 s on 16 vCPUs (Intel Xeon).", "rev-vdW-DF2 search for a saddle and its ends in our DFT code, with the learned potential PET-MAD choosing the steps, 2 runs (87 atoms): 1,795 to 2,199 s each on 16 vCPUs (AMD EPYC, Intel Xeon).", "rev-vdW-DF2 relaxation of a slab in our DFT code (80 atoms): 41 s on 16 vCPUs (AMD EPYC).", "rev-vdW-DF2 single point on a slab in our DFT code, with a search for lower electronic states, 3 runs (80 to 87 atoms): 50 to 796 s each on 16 vCPUs (AMD EPYC, Intel Xeon).", "r²SCAN+rVV10 single point on a slab in our DFT code, with a search for lower electronic states, 2 runs (80 to 87 atoms): 185 to 396 s each on 16 vCPUs (AMD EPYC, Intel Xeon).", "optB88-vdW single point on a slab in our DFT code, with a search for lower electronic states, 2 runs (80 to 87 atoms): 68 to 119 s each on 16 vCPUs (AMD EPYC).", "RPBE single point on a slab in our DFT code, with a search for lower electronic states, 2 runs (80 to 87 atoms): 60 to 79 s each on 16 vCPUs (AMD EPYC).", "searches for saddles and their ends with a learned potential, and not DFT (87 atoms): 35 s on one shared H100.", "rev-vdW-DF2 force constants of an adsorbate by finite differences in our DFT code, 2 runs (87 atoms): 726 to 2,189 s each on 16 vCPUs (Intel Xeon)."]}